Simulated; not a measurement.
{"formula": "C15H11ClO2", "space_group": "P-1", "property": "relaxed structure and formation energy", "method": {"name": "r²SCAN+rVV10", "program": "dft", "known_error": "On molecular and organic crystals with hydrogen in our tests, none with a Hubbard U, it put 14 formation energies 0.1 eV per atom below their measured enthalpies, and made volumes 5% too small, on average. Its competing phases and elements may have used any of our builds. Put on one zero, their energies agreed within 0.13 meV per atom in nine of ten, but about one magnetic run in fifty ended in another state."}, "notes": ["The hull is built from a list of measured and predicted phases of these elements, in the same method. Most of those were relaxed by a learned potential and then loosely by DFT, which in a few left the potential's cell as it was.", "The formation energy leaves out zero-point energy, which matters with so much hydrogen.", "The cohesive energy is relative to free atoms, and not to free molecules.", "An organic compound can lie far above the hull and still keep, since its bonds change only over high barriers.", "The groups are judged by their atoms' distances, and leave out bonds to metals.", "A label such as C1 counts that element's sites, in the structure's order.", "The formation energy is relative to graphite, H₂ molecules, O₂ molecules and Cl₂ molecules.", "Our list of phases has no other structure of this formula, so none was compared.", "In a crystal of molecules, the gap in r²SCAN+rVV10 was typically 35 to 45% narrower than by G₀W₀ in our tests."], "structure": {"cell": {"a": 6.072, "b": 7.039, "c": 12.934, "alpha": 89.99, "beta": 94.53, "gamma": 89.76}, "sites": [["C", "2i", -0.0117, 0.3834, 0.3199], ["C", "2i", 0.0737, 0.3442, 0.2258], ["C", "2i", 0.1174, 0.1074, 0.7214], ["C", "2i", 0.1163, 0.3421, 0.4107], ["C", "2i", 0.1828, 0.1392, 0.6221], ["C", "2i", 0.2405, 0.1308, 0.9194], ["C", "2i", 0.2597, 0.1578, 0.806], ["C", "2i", 0.2839, 0.2661, 0.2202], ["C", "2i", 0.3283, 0.2662, 0.4082], ["C", "2i", 0.389, 0.2188, 0.6075], ["C", "2i", 0.4105, 0.2291, 0.312], ["C", "2i", 0.4217, 0.7182, 0.1039], ["C", "2i", 0.4622, 0.2425, 0.7921], ["C", "2i", 0.47, 0.7287, 0.3061], ["C", "2i", 0.4774, 0.2382, 0.5039], ["H", "2i", 0.0411, 0.9578, 0.269], ["H", "2i", 0.0492, 0.3708, 0.4838], ["H", "2i", 0.0881, 0.189, 0.9467], ["H", "2i", 0.0739, 0.0961, 0.5563], ["H", "2i", 0.1754, 0.5561, 0.6778], ["H", "2i", 0.253, -0.0205, 0.9401], ["H", "2i", 0.2712, 0.8055, 0.0906], ["H", "2i", 0.3469, 0.2372, 0.1456], ["H", "2i", 0.3104, 0.6683, 0.3186], ["H", "2i", 0.376, 0.5691, 0.092], ["H", "2i", 0.4246, 0.8296, 0.6899], ["O", "2i", 0.3219, 0.7663, 0.5024], ["O", "2i", 0.4231, 0.2326, 0.9697], ["Cl", "2i", 0.0889, 0.607, 0.8876]], "relaxed_in": "r²SCAN+rVV10", "before_relaxation": {"source": "a measured one from the Crystallography Open Database", "space_group": "P-1", "cell": {"a": 6.212, "b": 7.42, "c": 13.04, "alpha": 90.1, "beta": 94.93, "gamma": 90.42}, "sites": [["C", "2i", 0.0013, 0.3824, 0.321], ["C", "2i", 0.0796, 0.34, 0.2284], ["C", "2i", 0.1251, 0.1076, 0.716], ["C", "2i", 0.1271, 0.3454, 0.4108], ["C", "2i", 0.1915, 0.1382, 0.6189], ["C", "2i", 0.2329, 0.1399, 0.9145], ["C", "2i", 0.2588, 0.1594, 0.8011], ["C", "2i", 0.2812, 0.263, 0.2229], ["C", "2i", 0.3312, 0.2699, 0.4088], ["C", "2i", 0.3917, 0.2194, 0.6068], ["C", "2i", 0.4064, 0.2297, 0.3135], ["C", "2i", 0.4384, 0.7143, 0.1054], ["C", "2i", 0.4554, 0.2435, 0.7898], ["C", "2i", 0.4758, 0.7279, 0.3064], ["C", "2i", 0.4784, 0.2417, 0.504], ["H", "2i", 0.0077, 0.947, 0.2762], ["H", "2i", 0.0746, 0.3715, 0.4738], ["H", "2i", 0.1002, 0.1959, 0.932], ["H", "2i", 0.1022, 0.1045, 0.5611], ["H", "2i", 0.1338, 0.5651, 0.677], ["H", "2i", 0.2298, 0.0138, 0.9337], ["H", "2i", 0.3027, 0.778, 0.0937], ["H", "2i", 0.331, 0.2346, 0.1596], ["H", "2i", 0.3423, 0.674, 0.3134], ["H", "2i", 0.41, 0.586, 0.0982], ["H", "2i", 0.4573, 0.8202, 0.689], ["O", "2i", 0.3268, 0.7605, 0.5017], ["O", "2i", 0.4154, 0.2285, 0.9652], ["Cl", "2i", 0.0816, 0.6164, 0.8846]]}}, "values": {"formation_energy_eV_per_atom": -0.116, "energy_above_hull_meV_per_atom": 230, "cohesive_energy_eV_per_atom": 5.23, "band_gap_eV": 2.72, "gap_is_direct": false, "least_direct_gap_eV": 2.75, "density_g_per_cm3": 1.56, "volume_Å3_per_atom": 9.5, "magnetic_order": "none", "covalent_groups_of_non_metals_per_formula_unit": {"C15H11ClO2": 1}, "dimensions_of_bonding": 0, "is_polar": false, "nearest_neighbours_Å": {"C–H": 1.08, "C–O": 1.23, "C–C": 1.38, "C–Cl": 1.74}, "neighbours": {"C1, C3, C4, C5, C8, C11 and C14": "1 H at 1.08 to 1.09 Å and 2 C at 1.38 to 1.40 Å (C–C–C 118 to 121°)", "C2": "2 C at 1.39 Å (122° apart) and 1 Cl at 1.74 Å", "C6 and C12": "2 H at 1.09 to 1.10 Å (108 to 109° apart), 1 O at 1.43 Å and 1 C at 1.49 to 1.50 Å (O–C–C 105°)", "C7, C9, C10 and C13": "3 C at 1.38 to 1.50 Å", "C15": "1 O at 1.23 Å and 2 C at 1.49 Å", "H1, H2, H3, H4, H5, H6, H7, H8, H9, H10 and H11": "1 C at 1.08 to 1.10 Å", "O1": "1 C at 1.23 Å", "O2": "2 C at 1.43 Å (110° apart)", "Cl": "1 C at 1.74 Å"}, "lowest_mixture_of_other_formulas": [{"formula": "C", "share_of_atoms": 0.466}, {"formula": "CH4", "space_group": "I-43m", "share_of_atoms": 0.259, "formation_energy_eV_per_atom": -0.258, "structure_is_from": "the Materials Project"}, {"formula": "(H3O)Cl·2H2O", "space_group": "Cc", "share_of_atoms": 0.19, "formation_energy_eV_per_atom": -1.036, "structure_is_from": "the Materials Project"}, {"formula": "(H3O)Cl", "space_group": "R3m", "share_of_atoms": 0.086, "formation_energy_eV_per_atom": -0.969, "structure_is_from": "the Materials Project"}], "energy_above_that_mixture_meV_per_atom": 230}, "measured": ["Measured at an unlisted temperature: a = 6.212 Å, b = 7.420 Å, c = 13.040 Å, α = 90.10°, β = 94.93° and γ = 90.42° (Journal of Organic Chemistry, 2009; COD 4024231). The relaxed volume is 8.0% smaller. In the measured cell, the relaxed fractional coordinates put every atom but H within 0.11 Å of its measured place, and every H within 0.31 Å. A measured place of H is often rough, above all where it was found with X-rays, which hardly see H and put it too near the atom that it is bonded to."], "notes_on_the_results": {"notes": ["DFT reaches this structure both by itself and after a learned potential has taken the relaxation's first steps. No distortion of lower symmetry was looked for, except any that an order of spins or orbitals brings, so the crystal may be unstable against one.", "Its volume ends 8% smaller than in the measured structure from which it began. The calculation leaves out thermal and zero-point expansion.", "The strongest bonds, judged by their lengths, form separate C₁₅H₁₁O₂Cl groups, and the shortest contact between those is H–H at 1.97 Å. Between atoms other than H it is C–O at 3.07 Å.", "No moments survive from a start with parallel spins.", "The band gap is indirect, from the zone-boundary point k = (0, 0.5, 0.5) to the zone-boundary point k = (0, 0, 0.5). The least direct gap lies at Γ. Here k is in the reciprocal axes of the conventional cell."]}, "run_times": {"relaxation_and_ground_state": ["The learned potential PET-MAD, first guess at the structure, which DFT may not use (58 atoms): 48 s on 4 vCPUs (AMD EPYC).", "r²SCAN+rVV10 single point, 2 runs (58 atoms, 18 k-points, spin-polarised): 12 to 17 s each on 16 vCPUs.", "r²SCAN+rVV10 relaxation, 5 runs (58 atoms): from 6 s (16 k-points, 2 steps) to 30 s (18 k-points, 14 steps) on 16 vCPUs (AMD EPYC), summing to 97 s.", "r²SCAN+rVV10 single point with band energies, 3 runs (58 atoms, 16 k-points): from 10 s (bands at 15 k-points) to 19 s (bands at 71 k-points) on 16 vCPUs (AMD EPYC), summing to 41 s.", "Together these used 48 vCPU-minutes."]}}